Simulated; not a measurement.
{"formula": "NaTlTcCl6", "space_group": "P-31c", "property": "orbital make-up of the electronic states", "method": {"name": "r²SCAN+rVV10, with Löwdin's projections of the states", "program": "our DFT code", "known_error": "In our tests on 61 crystals, our DFT code and VASP agreed within 0.05 eV on a centre and 1 point on a share nine times in ten, but another choice of orbitals often changes a share by 10 to 60% of itself, and typically moves a centre by 0.1 eV, or by 0.3 for an early metal's d and 0.7 for a metal's p."}, "notes": ["Our DFT code projects the states on free atoms' orbitals, made orthogonal by Löwdin's method, and our own script averages over energy, so counts and shares are approximate.", "A shell's centre is the mean energy of the middle 80% of its filled states, over all its element's atoms, and its marks are the means around their 10% and 90% points. Its count includes its share of the bonds, so a formally empty shell has one too.", "Energies are from the valence-band top, and states are counted down to −12 eV, or −17 for Tl 6s, Tl 6p and Cl 3p. A shell may have gaps between its marks, so its centre is a mean and needn't be a level. Weight in a distant band can pull a mark far out, and the centre too.", "The shares of the highest filled and the lowest empty state are means over any states that are degenerate with them. Those within 0.3 eV can differ, since a flatter band nearby can outweigh that state.", "The rest of the states lies in shells that aren't named, such as most elements' outer s, or in no orbital, as between the atoms. Most metals' empty p shells aren't projected on, so their neighbours' counts and shares take in part of that weight.", "These states are calculated without spin–orbit coupling, which would split Tl 6p.", "The remaining notes are on the crystal's structure and ground state.", "Without a U, the gap in r²SCAN+rVV10 of a compound with moments on an open d shell can be several times too narrow.", "r²SCAN+rVV10 can choose the wrong magnetic order, or give one to a crystal that really has none."], "values": {"filled_shells": {"Tl 6s": {"electrons_per_atom": 1.9, "centre_eV": -2.98, "lower_mark_eV": -5.0, "upper_mark_eV": -0.3}, "Tl 6p": {"electrons_per_atom": 0.7, "centre_eV": null, "lower_mark_eV": null, "upper_mark_eV": -1.3}, "Tc 4d": {"electrons_per_atom": 5.1, "centre_eV": -2.99, "lower_mark_eV": -4.5, "upper_mark_eV": -0.4}, "Cl 3p": {"electrons_per_atom": 5.4, "centre_eV": -2.29, "lower_mark_eV": -4.2, "upper_mark_eV": -0.9}}, "shares_within_0.3_eV_of_the_valence_band_top_percent": {"Cl 3p": 54, "Tc 4d": 27, "Tl 6s": 17, "Tl 6p": 1, "the rest": 1}, "shares_within_0.3_eV_of_the_conduction_band_bottom_percent": {"Tc 4d": 77, "Cl 3p": 18, "Tl 6p": 2, "the rest": 2}, "shares_of_the_highest_filled_state_percent": {"Cl 3p": 67, "Tl 6s": 32, "the rest": 1}, "shares_of_the_lowest_empty_state_percent": {"Tc 4d": 79, "Cl 3p": 15, "Tl 6p": 4, "the rest": 3}}, "structure": {"cell": {"a": 6.816, "c": 12.665}, "sites": [["Na", "2c", "1/3", "2/3", 0.25], ["Tl", "2b", 0, 0, 0], ["Tc", "2d", "2/3", "1/3", 0.25], ["Cl", "12i", 0.0437, 0.393, 0.6412]], "relaxed_in": "r²SCAN+rVV10", "starting_structure": "a calculated one from the Alexandria database"}, "ground_state": {"method": "r²SCAN+rVV10", "program": "our DFT code", "energy_above_hull_meV_per_atom": 63, "magnetic_order": "antiferromagnetic"}, "notes_on_the_results": {"notes": ["Part of Tl 6p lies far down, among the s bands, which pull its lower mark down to −14.6 eV, and can pull its centre too, which comes out at −5.54 eV, so neither is given as a value."]}, "run_times": {"this_property": ["Our DFT code, r²SCAN+rVV10 single point with density of states (36 atoms, 36 k-points, 200-point k-mesh for the density of states, spin-polarised): 4.0 min on 16 vCPUs (Intel Xeon)."]}}